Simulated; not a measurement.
{"material": "Pd(001) on SnO₂(101) (rutile structure)", "family": "metal films on oxides and halides", "design": {"metal": "Pd(001)", "substrate": "SnO2(101)"}, "interface": "Pd(001) on SnO₂(101) (rutile structure)", "metal_structure": "fcc", "model": "A clean film on a clean face, at 0 K. It is strained to a common cell with at least six of its atoms to a layer, and never to a smaller one or a multiple of that, even where the two lattices match, so it usually meets the face at many different sites. The work of adhesion is the work to part them, or twice the metal's surface energy if that is less. The contact angle follows from it by the Young–Dupré equation.", "method": "r²SCAN+rVV10 with PAW at 450 eV, in the DFT code. The learned potential PET-MAD searched for the face's reconstruction and the film's placing, and DFT relaxed the lowest that it found, with the ceramic's lower half held and the film's outer layers rigid. There is no dipole correction. Each material's crystal and surface energy, and an insulator's band edges, were calculated once beforehand, and aren't among this design's timed runs.", "check_against_measurements": {"summary": "The work of adhesion was compared with published wetting, mostly read at second hand (Harding 1970, Ogino 1973, Li 1992, Gladkikh 2015, and others). Nearly all is of liquid drops, whose works were divided by 0.78, the median ratio of the liquids' measured tensions to the calculated surface energies. On 46 pairs, changes were 0.73 J/m² off, against 0.84 for predicting none, but changes of substrate alone were no better than predicting none, and Fe, Co and Ni on silica came out about 1 J/m² too low. So the least change is supported only for a change of metal. A single contact angle, fitted to all pairs, does better, at 0.60. Pairs that reacted in the laboratory were left out, though some are allowed here, such as Ti on MgO. The angle was not scored, and the height and the barrier are unchecked. Three pairs that were found later, on Y₂O₃ and BaTiO₃, were missed by 0.4 to 0.6 J/m², and leave those figures nearly as they are. Only 16 of the listed crystals were compared, so the rest are unchecked, as are films of Sb, Bi and compounds.", "properties": {"work of adhesion": {"bar": "missed, with an error in a change of 0.73 J/m² where at most 0.45 was allowed, and 73% of signs right where 80% were needed", "least_change_taken_as_resolved": "0.8 J/m²"}}, "failed": {"a work of adhesion's change between two substrates": "an error in a change of 0.68 J/m², against a bar of 0.45 and 0.60 for predicting no change"}}, "known_limit": "The work to part is the strained film's, while the metal's surface energy is the unstrained one. The contact angle, the cap on the work of adhesion and any interface energy therefore mix the two, and may be biased where the strain changes the film's area by over 5%, as it does in this cell. The size of that bias wasn't calculated.", "warnings": ["A barrier below about 1 eV may be no barrier at all, since r²SCAN's Fermi level stops near its own conduction edge, which lies up to 0.8 eV below HSE06's."], "work_of_adhesion_J_per_m2": 1.92, "work_to_part_J_per_m2": 1.92, "work_to_part_before_sides_relax_J_per_m2": 2.44, "work_to_part_by_PET_MAD_J_per_m2": 1.44, "contact_angle_degrees": 95, "metal_surface_energy_J_per_m2": 2.1, "ceramic_surface_energy_mean_of_both_faces_J_per_m2": 1.94, "first_layer_above_highest_ceramic_atom_angstrom": 1.66, "first_layer_to_nearest_ceramic_atom": {"Pd–O": {"least_angstrom": 2.05, "mean_angstrom": 2.32}, "Pd–Sn": {"least_angstrom": 2.66, "mean_angstrom": 2.89}}, "area_angstrom2": 81.5, "film_principal_strains": [0.0398, 0.0348], "angle_as_laid_between_film_shortest_in_plane_bond_and_face_shortest_repeat_degrees": 0.0, "k_mesh": [5, 2, 1], "electron_barrier_with_HSE06_edges_eV": 0.3, "ceramic_HSE06_gap_on_its_mesh_eV": 2.92, "barrier_range_over_the_middle_atoms_eV": 0.39, "barrier_definition": "The bulk's HSE06 conduction edge, lined up on the electrostatic potential at the slab's middle atoms, less the slab's r²SCAN+rVV10 Fermi level. The range is the span of those atoms' line-ups. That span is between single sites of a thin, relaxed slab, and isn't the mean's error. In 101 test designs the innermost atoms alone moved the mean by at most about 0.25 eV.", "bulk_HSE06_and_r2SCAN_edges_seconds_on_16_CPUs": 33, "structure_relaxed_by_PET_MAD": {"cell_angstrom": [[-5.723, 0.0, 0.0], [0.0, -14.238, 0.0], [0.0, 0.0, 28.004]], "elements": ["O", "O", "O", "O", "O", "O", "Sn", "Sn", "Sn", "Sn", "Sn", "Sn", "O", "O", "O", "O", "O", "O", "O", "O", "O", "O", "O", "O", "Sn", "Sn", "Sn", "Sn", "Sn", "Sn", "O", "O", "O", "O", "O", "O", "O", "O", "O", "O", "O", "O", "Sn", "Sn", "Sn", "Sn", "Sn", "Sn", "O", "O", "O", "O", "O", "O", "O", "O", "O", "O", "O", "O", "Sn", "Sn", "Sn", "Sn", "Sn", "Sn", "O", "O", "O", "O", "O", "O", "Pd", "Pd", "Pd", "Pd", "Pd", "Pd", "Pd", "Pd", "Pd", "Pd", "Pd", "Pd", "Pd", "Pd", "Pd", "Pd", "Pd", "Pd", "Pd", "Pd", "Pd", "Pd", "Pd", "Pd", "Pd", "Pd", "Pd", "Pd", "Pd", "Pd", "Pd", "Pd", "Pd", "Pd", "Pd", "Pd", "Pd", "Pd", "Pd", "Pd"], "positions_angstrom": [[-4.739, -6.24, 5.5], [-4.739, -1.494, 5.5], [-4.739, -10.986, 5.5], [-1.878, -5.627, 5.5], [-1.878, -0.881, 5.5], [-1.878, -10.373, 5.5], [-0.64, -6.936, 6.372], [-0.64, -2.191, 6.372], [-0.64, -11.682, 6.372], [-3.501, -9.676, 6.372], [-3.501, -4.93, 6.372], [-3.501, -0.184, 6.372], [-2.35, -8.028, 7.063], [-2.35, -3.282, 7.063], [-2.35, -12.774, 7.063], [-5.211, -8.584, 7.063], [-5.211, -3.838, 7.063], [-5.211, -13.33, 7.063], [-0.832, -6.2, 8.25], [-0.832, -1.454, 8.25], [-0.832, -10.946, 8.25], [-3.694, -5.666, 8.251], [-3.694, -0.92, 8.251], [-3.694, -10.412, 8.251], [-2.504, -7.165, 8.975], [-2.504, -2.419, 8.975], [-2.504, -11.911, 8.975], [-5.366, -9.447, 8.975], [-5.366, -4.701, 8.975], [-5.366, -14.193, 8.975], [-1.295, -8.57, 9.797], [-1.295, -3.824, 9.797], [-1.295, -13.316, 9.797], [-4.156, -8.041, 9.797], [-4.156, -3.295, 9.797], [-4.156, -12.787, 9.797], [-5.448, -5.618, 10.866], [-5.465, -0.865, 10.86], [-5.461, -10.367, 10.855], [-2.587, -6.244, 10.866], [-2.6, -1.496, 10.855], [-2.605, -10.999, 10.859], [-4.278, -7.12, 11.638], [-4.299, -2.356, 11.633], [-4.298, -11.872, 11.643], [-1.438, -9.508, 11.633], [-1.417, -4.743, 11.639], [-1.437, 0.008, 11.643], [-0.253, -7.999, 12.434], [-0.263, -3.239, 12.451], [-0.278, -12.716, 12.452], [-3.123, -8.623, 12.451], [-3.113, -3.863, 12.435], [-3.138, -13.384, 12.453], [-4.361, -6.29, 13.56], [-4.369, -1.538, 13.54], [-4.374, -10.986, 13.526], [-1.499, -5.572, 13.56], [-1.512, -0.874, 13.528], [-1.506, -10.323, 13.541], [-0.391, -7.151, 14.276], [-0.385, -2.377, 14.326], [-0.371, -11.84, 14.325], [-3.246, -9.485, 14.326], [-3.253, -4.713, 14.276], [-3.232, -14.26, 14.327], [-2.156, -7.856, 14.988], [-2.132, -3.134, 15.173], [-2.132, -12.625, 15.006], [-4.989, -8.726, 15.174], [-5.016, -4.005, 14.99], [-4.99, -13.472, 15.005], [-2.542, -10.236, 16.824], [-2.452, -7.342, 16.931], [-2.428, -4.616, 16.84], [-2.594, -1.512, 16.6], [-2.397, -13.043, 16.985], [-5.453, -10.354, 16.602], [-5.298, -7.25, 16.842], [-5.303, -4.524, 16.933], [-5.403, -1.634, 16.826], [-5.258, -13.061, 16.986], [-3.851, -11.598, 18.752], [-3.898, -8.809, 18.696], [-3.792, -5.935, 18.742], [-3.835, -3.052, 18.684], [-3.805, -0.281, 18.722], [-0.944, -11.584, 18.722], [-0.977, -8.815, 18.682], [-0.93, -5.93, 18.742], [-1.036, -3.057, 18.696], [-0.99, -0.268, 18.751], [-2.398, -10.204, 20.558], [-2.398, -7.357, 20.558], [-2.398, -4.509, 20.558], [-2.398, -1.662, 20.558], [-2.398, -13.052, 20.558], [-5.26, -10.204, 20.558], [-5.26, -7.357, 20.558], [-5.26, -4.509, 20.558], [-5.26, -1.662, 20.558], [-5.26, -13.052, 20.558], [-3.829, -11.628, 22.504], [-3.829, -8.781, 22.504], [-3.829, -5.933, 22.504], [-3.829, -3.086, 22.504], [-3.829, -0.238, 22.504], [-0.968, -11.628, 22.504], [-0.968, -8.781, 22.504], [-0.968, -5.933, 22.504], [-0.968, -3.086, 22.504], [-0.968, -0.238, 22.504]]}, "structure_relaxed_by_DFT": {"cell_angstrom": [[-5.723, 0.0, 0.0], [0.0, -14.238, 0.0], [0.0, 0.0, 28.004]], "elements": ["O", "O", "O", "O", "O", "O", "Sn", "Sn", "Sn", "Sn", "Sn", "Sn", "O", "O", "O", "O", "O", "O", "O", "O", "O", "O", "O", "O", "Sn", "Sn", "Sn", "Sn", "Sn", "Sn", "O", "O", "O", "O", "O", "O", "O", "O", "O", "O", "O", "O", "Sn", "Sn", "Sn", "Sn", "Sn", "Sn", "O", "O", "O", "O", "O", "O", "O", "O", "O", "O", "O", "O", "Sn", "Sn", "Sn", "Sn", "Sn", "Sn", "O", "O", "O", "O", "O", "O", "Pd", "Pd", "Pd", "Pd", "Pd", "Pd", "Pd", "Pd", "Pd", "Pd", "Pd", "Pd", "Pd", "Pd", "Pd", "Pd", "Pd", "Pd", "Pd", "Pd", "Pd", "Pd", "Pd", "Pd", "Pd", "Pd", "Pd", "Pd", "Pd", "Pd", "Pd", "Pd", "Pd", "Pd", "Pd", "Pd", "Pd", "Pd", "Pd", "Pd"], "positions_angstrom": [[-4.739, -6.24, 5.5], [-4.739, -1.494, 5.5], [-4.739, -10.986, 5.5], [-1.878, -5.627, 5.5], [-1.878, -0.881, 5.5], [-1.878, -10.373, 5.5], [-0.64, -6.936, 6.372], [-0.64, -2.191, 6.372], [-0.64, -11.682, 6.372], [-3.501, -9.676, 6.372], [-3.501, -4.93, 6.372], [-3.501, -0.184, 6.372], [-2.35, -8.028, 7.063], [-2.35, -3.282, 7.063], [-2.35, -12.774, 7.063], [-5.211, -8.584, 7.063], [-5.211, -3.838, 7.063], [-5.211, -13.33, 7.063], [-0.832, -6.2, 8.25], [-0.832, -1.454, 8.25], [-0.832, -10.946, 8.25], [-3.694, -5.666, 8.251], [-3.694, -0.92, 8.251], [-3.694, -10.412, 8.251], [-2.504, -7.165, 8.975], [-2.504, -2.419, 8.975], [-2.504, -11.911, 8.975], [-5.366, -9.447, 8.975], [-5.366, -4.701, 8.975], [-5.366, -14.193, 8.975], [-1.295, -8.57, 9.797], [-1.295, -3.824, 9.797], [-1.295, -13.316, 9.797], [-4.156, -8.041, 9.797], [-4.156, -3.295, 9.797], [-4.156, -12.787, 9.797], [-5.443, -5.63, 10.847], [-5.458, -0.876, 10.84], [-5.453, -10.376, 10.835], [-2.582, -6.236, 10.847], [-2.592, -1.49, 10.835], [-2.597, -10.99, 10.84], [-4.263, -7.119, 11.645], [-4.282, -2.355, 11.638], [-4.282, -11.873, 11.646], [-1.42, -9.512, 11.638], [-1.402, -4.748, 11.645], [-1.42, 0.006, 11.646], [-0.242, -7.997, 12.422], [-0.254, -3.239, 12.43], [-0.269, -12.711, 12.43], [-3.115, -8.629, 12.43], [-3.104, -3.87, 12.423], [-3.13, -13.394, 12.43], [-4.348, -6.283, 13.545], [-4.351, -1.535, 13.519], [-4.362, -10.977, 13.499], [-1.487, -5.586, 13.545], [-1.5, -0.891, 13.499], [-1.49, -10.334, 13.519], [-0.375, -7.151, 14.276], [-0.364, -2.37, 14.318], [-0.345, -11.836, 14.324], [-3.224, -9.5, 14.318], [-3.236, -4.718, 14.276], [-3.206, -14.271, 14.324], [-2.119, -7.906, 14.955], [-2.107, -3.141, 15.143], [-2.122, -12.611, 14.939], [-4.967, -8.727, 15.143], [-4.982, -3.966, 14.956], [-4.984, -13.496, 14.938], [-2.516, -10.248, 16.816], [-2.492, -7.274, 16.874], [-2.442, -4.58, 16.816], [-2.556, -1.516, 16.589], [-2.479, -13.032, 16.915], [-5.417, -10.352, 16.591], [-5.301, -7.287, 16.815], [-5.354, -4.594, 16.876], [-5.378, -1.62, 16.816], [-5.339, -13.073, 16.914], [-3.894, -11.614, 18.701], [-3.908, -8.812, 18.646], [-3.806, -5.938, 18.702], [-3.868, -3.062, 18.632], [-3.832, -0.258, 18.674], [-0.97, -11.61, 18.674], [-1.006, -8.806, 18.632], [-0.945, -5.931, 18.701], [-1.046, -3.057, 18.647], [-1.033, -0.253, 18.701], [-2.418, -10.205, 20.484], [-2.418, -7.357, 20.484], [-2.418, -4.51, 20.484], [-2.418, -1.662, 20.484], [-2.418, -13.053, 20.484], [-5.28, -10.205, 20.484], [-5.28, -7.357, 20.484], [-5.28, -4.51, 20.484], [-5.28, -1.662, 20.484], [-5.28, -13.053, 20.484], [-3.849, -11.629, 22.429], [-3.849, -8.781, 22.429], [-3.849, -5.934, 22.429], [-3.849, -3.086, 22.429], [-3.849, -0.238, 22.429], [-0.988, -11.629, 22.429], [-0.988, -8.781, 22.429], [-0.988, -5.934, 22.429], [-0.988, -3.086, 22.429], [-0.988, -0.238, 22.429]]}, "run_times": ["search of a film's placings with PET-MAD (112 atoms): 109 s on 16 vCPUs (AMD EPYC).", "r²SCAN+rVV10 relaxation of a slab, 5 runs (40 to 112 atoms): 29 to 209 s each on 16 vCPUs (AMD EPYC).", "r²SCAN+rVV10 levels of a slab (112 atoms): 87 s on 16 vCPUs (AMD EPYC)."]}